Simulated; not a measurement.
{"formula": "GeSi3", "space_group": "P-4m2", "property": "a dopant's or impurity's charge states, levels and formation energy", "of": {"defect": "Bi on Si's site", "site": ["Si", "2g", 0, 0.5, 0.2549]}, "series": ["Guests on Si's site in GeSi3 (P-4m2)", "Bi on Si's site in different crystals"], "results": {"r²SCAN": {"method": {"name": "r²SCAN supercell at one k-point, searched from several starting structures in PBEsol, corrected for its size, and set against HSE06's band edges, with the energies of the states that are stable or nearly so from a larger supercell of 96 atoms at four k-points", "program": "VASP 6.6.1 for the supercells and the alignment of the band edges, and our DFT code for the host's permittivities, gap in HSE06 and competing phases, with our own scripts for the search, the relaxations and the size correction", "known_error": "As it's run here, 16 levels of single donors were 0.12 eV from measured ones on average, or 39% of their mean depth. It gave no value for 4 more, which may be the harder ones. For impurities of all sorts it missed our pass mark in Ge, since it lacked over a fifth of the levels and it often mistook the change from one guest to another: 29 levels were 24% of the gap off on average, and mostly too high. The tests of the method as it's run here weren't blind: the calculation, and our rules for which values count, were refined after results on those cases had been seen, though nothing was fitted to them. With earlier builds and no larger supercell, a blind test missed our pass mark on 20 donors, whose depths were 0.15 eV from measured ones on average (75% of the mean depth). Formation energies were checked only for 8 interstitial 3d metals in Si, and were 0.43 eV (16%) from measured ones on average, and mostly too low.", "formation_energies": "They are VASP's, all lowered by 0.04 eV, which is our DFT code's difference from it on single points at a charge of +1, each with its own elements. That is because VASP's PAW files here are lighter."}, "values": {"host_band_gap_in_HSE06_eV": 0.92, "stable_charges": [1, 0], "further_charges_may_be_stable": true, "transition_levels": [{"charges": "+1/0", "rests_on": "a hydrogen-like model with r²SCAN's band mass", "above_valence_band_eV": 0.9, "below_conduction_band_eV": 0.03, "kind": "shallow donor"}], "formation_energy_with_fermi_level_at_valence_band_top_eV": {"+1": 0.82, "0": 1.71}, "formation_energy_with_fermi_level_in_mid_gap_eV": 1.28, "growth_for_these_energies": {"favours_the_defect": "most", "chemical_potentials_from_elements_at_0_K_eV": {"Bi": 0.0, "Si": 0.0}, "in_equilibrium_with": ["the phases into which the crystal would decompose, in its place", "elemental Bi", "elemental Si"]}}, "bader_charges": {"method": "Bader's partition of r²SCAN's density in our DFT code, on VASP's structures and spins, in units of e. They are usually much smaller than formal charges.", "doubt": "For this defect, or for many in silicon, our DFT code warned of the partition, or left some electrons in basins without a nucleus. So all these charges may be far off.", "by_the_cell's_charge": {"+1": {"guest": -0.07, "atom_that_it_replaces": 0.17, "nearest_neighbours": [{"element": "Ge", "count": 2, "mean_charge": -0.39, "in_the_perfect_crystal": -0.37}, {"element": "Si", "count": 2, "mean_charge": -0.1, "in_the_perfect_crystal": 0.05}]}}}, "second_code": {"method": "Our DFT code repeated the stable states in r²SCAN as single points on VASP's structures and spins, with its own PAW files and its own energies of the elements. It then searched each for a lower electronic state, with the spin free and the atoms held. The structures, the band edges, any change in a larger supercell and any hydrogen-like estimate are taken from the first calculation, so those aren't checked.", "formation_energy_from_the_elements_in_mid_gap": {"VASP_eV": 1.32, "dft_eV": 1.28, "difference_as_percent": -3.2}, "search_by_charge": {"+1": "It found no state more than 0.05 eV lower."}}}, "HSE06": {"method": {"name": "HSE06 supercell at one k-point, with the atoms relaxed from where r²SCAN left them after a search in PBEsol, and corrected for its size, with r²SCAN's changes of energy in a larger supercell of 96 atoms at four k-points", "program": "Our DFT code, after the semilocal runs in VASP 6.6.1, with our own scripts for the search, the relaxations and the size correction", "known_error": "As it's run here, 19 levels of single donors were 0.10 eV from measured ones on average, or 32% of their mean depth. It gave no value for 1 more, which may be the harder ones. For impurities of all sorts it missed our pass mark in Ge, since it lacked over a fifth of the levels and it often mistook the change from one guest to another: 30 levels were 24% of the gap off on average, and mostly too high. The tests of the method as it's run here weren't blind: the calculation, and our rules for which values count, were refined after results on those cases had been seen, though nothing was fitted to them. With an earlier build of VASP, no larger supercell and the atoms held, a blind test missed our pass mark on 20 donors, whose depths were 0.13 eV from measured ones on average (59% of the mean depth)."}, "values": {"host_band_gap_eV": 0.91, "stable_charges": [1, 0], "further_charges_may_be_stable": true, "transition_levels": [{"charges": "+1/0", "above_valence_band_eV": 0.82, "below_conduction_band_eV": 0.09, "doubt": "One of its states may have a widely spread carrier, so it is less sure"}]}}, "DD-RSH-CAM": {"method": {"name": "DD-RSH-CAM supercell at one k-point, with the atoms relaxed from where r²SCAN left them after a search in PBEsol, and corrected for its size, with r²SCAN's changes of energy in a larger supercell of 96 atoms at four k-points", "program": "Our DFT code, after the semilocal runs in VASP 6.6.1, with our own scripts for the search, the relaxations and the size correction", "known_error": "As it's run here, 20 levels of single donors were 0.15 eV from measured ones on average, or 50% of their mean depth, and mostly too deep. For impurities of all sorts it missed our pass mark in Ge, since it lacked over a fifth of the levels and it often mistook the change from one guest to another: 30 levels were 23% of the gap off on average, and mostly too high. The tests of the method as it's run here weren't blind: the calculation, and our rules for which values count, were refined after results on those cases had been seen, though nothing was fitted to them. With an earlier build of VASP, no larger supercell and the atoms held, a blind test missed our pass mark on 17 donors, whose depths were 0.19 eV from measured ones on average (79% of the mean depth)."}, "values": {"host_band_gap_eV": 0.86, "stable_charges": [1, 0], "further_charges_may_be_stable": true, "transition_levels": [{"charges": "+1/0", "above_valence_band_eV": 0.72, "below_conduction_band_eV": 0.14, "doubt": "One of its states may have a widely spread carrier, so it is less sure"}]}}}, "agreement": "The functionals r²SCAN, HSE06 and DD-RSH-CAM agree that this defect can turn positive (a donor level), and that it is stable at a charge of +1 and 0. A level counts here however deep it is, and needn't dope the crystal. Further charges may be stable in each. The one level that can be compared is (+1/0): r²SCAN, HSE06 and DD-RSH-CAM put it 98%, 90% and 84% of the way up their gaps, and differ by 14% of the gap. In r²SCAN it is taken as shallow, with a hydrogen-like model's depth. These results aren't independent: the hybrids start from r²SCAN's structures and spins, or from each other's, and try no other charge, and r²SCAN takes HSE06's band edges.", "formation_energy_from_the_elements_in_mid_gap": {"about": "The guest comes from its element at 0 K, and any atom that it replaces returns to its own, so no compound limits their chemical potentials. The Fermi level is in the middle of HSE06's gap, and each method has its own lowest charge there. The elements have r²SCAN's structures and magnetic orders in each method, but for weak moments and moves worth under 0.05 eV, and any change that r²SCAN found in a larger supercell is added in each. Unless it's noted otherwise, the r²SCAN and rev-vdW-DF2 values are VASP's, shifted by our DFT code's difference from it on single points in r²SCAN. The HSE06 value comes from the same code and supercells as its levels, with no dispersion forces. The rev-vdW-DF2 value comes from single points in VASP on r²SCAN's structures and spins, at each charge within 0.5 eV of the lowest in r²SCAN. HSE06's and rev-vdW-DF2's formation energies haven't been checked against measurements.", "r²SCAN": {"program": "VASP, shifted towards our DFT code", "charge": 1, "energy_eV": 1.28}, "HSE06": {"program": "our DFT code", "charge": 1, "energy_eV": 1.24, "by_charge_with_fermi_level_at_valence_band_top_eV": {"+1": 0.78, "0": 1.6}}, "rev-vdW-DF2": {"program": "VASP, shifted towards our DFT code", "charge": 1, "energy_eV": 1.38}, "agreement": {"on_the_sign": "they agree", "spread_eV": 0.14, "spread_as_percent_of_the_mean_size": 11}}, "explaining_quantities": {"about": "These are for the first supercell, and the charges that came out stable, except those whose energy is only an estimate. Each functional relaxes from the last one's structure, and stops once it's predicted to gain under 8 meV more (16 in r²SCAN, after its first step), so distances may be a few hundredths of an Å off its own minimum, or still the last one's. One k-point can split bonds that should be equal, by as much as 6% for a soft centre in a narrow gap, and so a splitting of that size doesn't show a real distortion. A guest's move off its site may be false too. Orbitals are Kohn–Sham ones at the supercell's one k-point, which misses the band edges, and count from that functional's own valence-band top with no correction for the cell's charge, so they aren't transition levels. The nearest atoms needn't all be bonded.", "host_band_edges_on_r²SCAN's_structure_with_the_mean_potentials_aligned": {"r²SCAN": {"valence_band_top_eV": 0.0, "conduction_band_bottom_eV": 0.57}, "HSE06": {"valence_band_top_eV": -0.23, "conduction_band_bottom_eV": 0.69}}, "host_static_permittivity_in_r²SCAN_principal_values": [12.4, 12.4, 12.4], "r²SCAN": {"moments_and_shares": "within VASP's atomic spheres", "nearest_atoms_of_the_replaced_atom_Å": {"Si": [2.36, 2.36], "Ge": [2.39, 2.39]}, "by_charge": {"+1": {"no_atom_moved_in_this_functional": true, "nearest_atoms_Å": {"Si": [2.63, 2.64], "Ge": [2.66, 2.66]}, "guest_off_its_site_Å": 0.01, "largest_move_of_a_host_atom_Å": 0.28, "the_cell's_moment_μB": 0, "highest_filled_orbital": {"eV": -0.27, "percent_on_the_guest": 6}, "lowest_empty_orbital": {"eV": 0.95, "percent_on_the_guest": 12}}}}, "HSE06": {"moments_and_shares": "Hirshfeld's and Voronoi's, in our DFT code", "nearest_atoms_of_the_replaced_atom_Å": {"Si": [2.36, 2.36], "Ge": [2.39, 2.39]}, "by_charge": {"+1": {"nearest_atoms_Å": {"Si": [2.61, 2.61], "Ge": [2.64, 2.64]}, "guest_off_its_site_Å": 0.01, "largest_move_of_a_host_atom_Å": 0.26, "the_cell's_moment_μB": 0, "highest_filled_orbital": {"eV": -0.32, "percent_on_the_guest": 3}, "lowest_empty_orbital": {"eV": 1.34, "percent_on_the_guest": 4}}, "0": {"nearest_atoms_Å": {"Si": [2.64, 2.64], "Ge": [2.67, 2.67]}, "guest_off_its_site_Å": 0.03, "largest_move_of_a_host_atom_Å": 0.3, "the_cell's_moment_μB": 1, "moment_on_the_guest_μB": 0.03, "highest_filled_orbital": {"eV": 1.02, "percent_on_the_guest": 4}, "lowest_empty_orbital": {"eV": 1.37, "percent_on_the_guest": 4}}}}, "DD-RSH-CAM": {"moments_and_shares": "Hirshfeld's and Voronoi's, in our DFT code", "nearest_atoms_of_the_replaced_atom_Å": {"Si": [2.36, 2.36], "Ge": [2.39, 2.39]}, "by_charge": {"+1": {"nearest_atoms_Å": {"Si": [2.62, 2.62], "Ge": [2.66, 2.66]}, "guest_off_its_site_Å": 0.0, "largest_move_of_a_host_atom_Å": 0.27, "the_cell's_moment_μB": 0, "highest_filled_orbital": {"eV": -0.3, "percent_on_the_guest": 3}, "lowest_empty_orbital": {"eV": 1.26, "percent_on_the_guest": 3}}, "0": {"nearest_atoms_Å": {"Si": [2.64, 2.64], "Ge": [2.68, 2.68]}, "guest_off_its_site_Å": 0.03, "largest_move_of_a_host_atom_Å": 0.3, "the_cell's_moment_μB": 1, "moment_on_the_guest_μB": 0.03, "highest_filled_orbital": {"eV": 0.89, "percent_on_the_guest": 4}, "lowest_empty_orbital": {"eV": 1.29, "percent_on_the_guest": 3}}}}}, "structure": {"host": {"relaxed_in": "r²SCAN", "relaxed_by": "our DFT code", "cell": {"a": 3.886, "c": 5.493}, "sites": [["Ge", "1a", 0, 0, 0], ["Si", "1c", 0.5, 0.5, 0.5], ["Si", "2g", 0, 0.5, 0.2549]], "starting_structure": "an ordered model of a disordered alloy, made by putting other elements into a structure from the Materials Project or the Crystallography Open Database and relaxing it with the learned potential PET-OMat"}, "defect_in_r²SCAN": {"supercell_vectors_Å": [[-3.886, -7.771, -5.493], [3.886, -7.771, 5.493], [-7.771, 3.886, 5.493]], "the_16_nearest_atoms_from_the_guest_by_charge_Å": {"+1": [["Si", -2.16, 0.0, 1.51], ["Si", 2.16, 0.01, 1.52], ["Ge", 0.0, 2.15, -1.57], ["Ge", 0.0, -2.15, -1.57], ["Si", -1.95, -1.98, 2.74], ["Si", -1.96, 1.97, 2.74], ["Si", -0.01, 3.91, 0.02], ["Si", 0.02, -3.92, 0.02], ["Si", 1.98, -1.98, 2.74], ["Si", 1.98, 1.98, 2.74], ["Si", -3.93, -0.01, -0.02], ["Si", 3.95, 0.01, 0.02], ["Si", -1.99, 1.95, -2.85], ["Si", 1.99, -1.96, -2.85], ["Si", 2.0, 1.95, -2.85], ["Si", -1.99, -1.97, -2.85]]}}}, "notes": {"on all the methods": ["Charges from +1 to −1 were calculated, in a supercell of 48 atoms whose images lie 10.3 Å apart. There, at one mean-value k-point, away from Γ, VASP relaxed 26 defect structures with PBEsol, and then, with r²SCAN, the best at each charge that the defect held. A relaxation stops, often at its first step in the second functional, once it is predicted to gain under 4 meV more in the first or 8 meV in the second (16 after its first step), and that gain is counted. One that runs out of steps may have up to 50 meV left. The size correction (after Kumagai and Oba) uses a static permittivity of 12.4. Of the structures in PBEsol, 8 began from random distortions on the reported site, at charges of +1 and 0. Where PBEsol left other forms near the best there, the lowest few were relaxed in r²SCAN too. That stage found no clearly lower state that is counted. Each of two sites of Si had its own search through the charges. The numbers here are for the site Si2, on which the defect costs least in r²SCAN, to within 0.05 eV, at a charge of +1.", "Spin–orbit coupling is left out, and could move a level in the 6p shell of Bi by half an eV or more, though hardly one in its 6s shell. At a charge of −1 the extra electrons spread widely from each of the search's usual starting structures that settled in PBEsol, whose conduction band lies too low. So three distorted starting structures were relaxed again at a k-point where that band lies 0.15 eV higher. None gave a settled structure with those electrons localised in the gap. A DX centre isn't ruled out.", "The levels on the other site are only for information, and are from r²SCAN's energies in the first supercell, counted from HSE06's valence-band top. On Si1 it costs 0.13 eV more in mid-gap, and has (+1/0) shallow, about 0.029 eV from the conduction-band bottom by a hydrogen-like model.", "Only the nearest neighbours are listed, so longer bonds may be left out.", "An element's sites are numbered in the order in which the structure lists them.", "Every value leaves out spin–orbit coupling, which in r²SCAN narrows the host's gap by 0.04 eV (7%).", "The host was relaxed with its symmetry kept. On a coarser k-mesh that both codes took, VASP's gap with the supercell's PAW files differs from our DFT code's in HSE06 by +0.010 eV (+1.1%), and in DD-RSH-CAM by +0.031 eV (+3.5%).", "DD-RSH-CAM's share of exact exchange comes from the electronic permittivity in r²SCAN, and wasn't made self-consistent. Fitted to the screening in the random-phase approximation on r²SCAN's bands, its inverse range is 1.23 Å⁻¹.", "The search can still miss a lower structure. In 91 settled defects of a random sample, twelve further random starting structures at each charge that they held lowered the least energy at some Fermi level by over 0.1 eV in 11, in r²SCAN's first supercell. The median of those falls was 0.4 eV (17% of the gap), and the largest 1.9 eV. Counting unstable charges too, 27 of 424 states fell by over 0.1 eV. This record's values include no such further random structures.", "To scale any error here, 0.1 eV is 11% of this crystal's gap in HSE06. The tests and other runs of ours that the methods' notes cite mostly used earlier builds of the programs."], "on r²SCAN": ["Aligned by the mean electrostatic potential, HSE06's valence-band top lies 0.23 eV below r²SCAN's, and its conduction-band bottom 0.12 eV above r²SCAN's, whose gap is 0.57 eV with the supercell's settings. Unless it is said below, a deep level stays put while those edges move, so its depth changes by that edge's shift.", "With r²SCAN, VASP also relaxed the states that are stable or nearly so in a larger supercell, of 96 atoms whose images lie 13.5 Å apart, and corrected them likewise. That changed their energies by −0.04 eV at +1 and −0.27 eV at 0. In that cell they and the perfect crystal were last relaxed with four k-points in place of one, which by itself changed their energies by up to 0.01 eV, except that a state with a trapped or a widely spread carrier kept one, and takes that change from a state without it. The results include those changes, while the structures are the first cell's. Any other charge takes the change of the nearest one that was repeated. Counting from the valence-band top, the first cell alone gave (+1/0) shallow, about 0.029 eV from the conduction-band bottom by a hydrogen-like model.", "The level (+1/0) is shallow: no deeper state of its electron was found by a search that began in PBEsol, and a hydrogen-like model with a calculated band mass of 0.33 free-electron masses binds it by roughly 0.029 eV.", "At a charge of +1, it has 2 Si at 2.64 Å and 2 Ge at 2.66 Å, where Si had 2 Si at 2.36 Å and 2 Ge at 2.39 Å.", "These energies put the crystal 8 meV per atom above its competing phases of other formulas, which is within the functional's error, so it is taken as level with them, which narrows the chemical potentials' range or fixes them.", "With the Fermi level at the valence-band top, the formation energy is 3.13 eV at a charge of −1. By these runs that charge is never stable, and in a larger cell the defect may not keep it.", "The chemical potentials rest on energies at 0 K in r²SCAN, by our DFT code, of the elements, the host and any competing phases, each relaxed within its symmetry and searched for lower magnetic states in small cells. Those phases were picked from lists of known and predicted crystals by earlier calculations and learned potentials' estimates, so one may have been missed. Unmeasured cells that seem to be only the host with a little of the guest weren't counted."], "on HSE06": ["Our DFT code then relaxed the perfect cell and three of the defect's structures in HSE06, on the same lattice. The perfect cell's atoms hardly moved. The valence-band top and the gap of 0.91 eV are HSE06's by our DFT code for the crystal's own cell, whose atoms were relaxed likewise, but on a k-mesh and with its symmetry kept. That narrowed the gap by 0.01 eV.", "A carrier is widely spread in the hybrid. Such an electron's level is less sure.", "At each structure's end our DFT code searched for a lower electronic state, with the net spin free. The atoms were held in that search, so it can miss a state that is lower only once they have moved. For the states that count it found none more than 0.03 eV lower.", "With r²SCAN, VASP also relaxed the states that are stable or nearly so in a larger supercell, of 96 atoms whose images lie 13.5 Å apart, and corrected them likewise. That changed their energies by −0.04 eV at +1 and −0.27 eV at 0. In that cell they and the perfect crystal were last relaxed with four k-points in place of one, which by itself changed their energies by up to 0.01 eV, except that a state with a trapped or a widely spread carrier kept one, and takes that change from a state without it. HSE06 wasn't run in that cell, and its energies at those charges are given the same changes. Any other charge takes the change of the nearest one that was repeated.", "As the Fermi level rises through the gap, the defect's charge goes from +1 to 0. (+1/0) lies 0.82 eV above the valence-band top and 0.09 eV below the conduction-band bottom. No negative state was found to be stable in the gap (though the crossing (0/−1) lies only 0.41 eV inside the conduction band).", "Counting from the valence-band top, the study from r²SCAN's energies, in HSE06's gap of 0.92 eV on r²SCAN's structure, has (+1/0) shallow, about 0.029 eV from the conduction-band bottom by a hydrogen-like model.", "At a charge of +1, it has 2 Si at 2.61 Å and 2 Ge at 2.64 Å, where Si had 2 Si at 2.36 Å and 2 Ge at 2.39 Å. At a charge of 0, with one unpaired electron, it has 2 Si at 2.64 Å and 2 Ge at 2.67 Å, where Si had 2 Si at 2.36 Å and 2 Ge at 2.39 Å.", "The defect's own relaxation in HSE06 gained 0.01 eV at +1, 0.01 eV at 0 and 0.01 eV at −1. At a charge of 0 a carrier has a wide orbital, which in so small a cell gains up to 0.13 eV too much by exchange with itself, so it may be bound that much less."], "on DD-RSH-CAM": ["Our DFT code then relaxed the perfect cell and three of the defect's structures in DD-RSH-CAM, on the same lattice. The perfect cell's atoms hardly moved. The valence-band top and the gap of 0.86 eV are DD-RSH-CAM's by our DFT code for the crystal's own cell, whose atoms were relaxed likewise, but on a k-mesh and with its symmetry kept. That narrowed the gap by 0.03 eV. DD-RSH-CAM's share of exact exchange falls from 100% at short range to 8% at long range, which is the inverse of the crystal's electronic permittivity, and is half way between at 0.4 Å.", "A carrier is widely spread in the hybrid. Such an electron's level is less sure.", "At each structure's end our DFT code searched for a lower electronic state, with the net spin free. The atoms were held in that search, so it can miss a state that is lower only once they have moved. For the states that count it found none more than 0.03 eV lower.", "With r²SCAN, VASP also relaxed the states that are stable or nearly so in a larger supercell, of 96 atoms whose images lie 13.5 Å apart, and corrected them likewise. That changed their energies by −0.04 eV at +1 and −0.27 eV at 0. In that cell they and the perfect crystal were last relaxed with four k-points in place of one, which by itself changed their energies by up to 0.01 eV, except that a state with a trapped or a widely spread carrier kept one, and takes that change from a state without it. DD-RSH-CAM wasn't run in that cell, and its energies at those charges are given the same changes. Any other charge takes the change of the nearest one that was repeated.", "As the Fermi level rises through the gap, the defect's charge goes from +1 to 0. (+1/0) lies 0.72 eV above the valence-band top and 0.14 eV below the conduction-band bottom. No negative state was found to be stable in the gap (though the crossing (0/−1) lies only 0.35 eV inside the conduction band).", "Counting from the valence-band top, the study from r²SCAN's energies, in HSE06's gap of 0.9 eV, has (+1/0) shallow, about 0.029 eV from the conduction-band bottom by a hydrogen-like model.", "At a charge of +1, it has 2 Si at 2.62 Å and 2 Ge at 2.66 Å, where Si had 2 Si at 2.36 Å and 2 Ge at 2.39 Å. At a charge of 0, with one unpaired electron, it has 2 Si at 2.64 Å and 2 Ge at 2.68 Å, where Si had 2 Si at 2.36 Å and 2 Ge at 2.39 Å.", "The defect's own relaxation in DD-RSH-CAM gained 0.00 eV at +1, 0.00 eV at 0 and 0.00 eV at −1. At a charge of 0 a carrier has a wide orbital, which in so small a cell gains up to 0.16 eV too much by exchange with itself, so it may be bound that much less."]}, "run_times": ["HSE06 single point, with a search for lower states, in our DFT code (48 atoms): 65 s on 8 vCPUs (AMD EPYC).", "HSE06 relaxation, with a search for lower states, in our DFT code, 4 runs (48 atoms): 29 to 195 s each on 8 vCPUs (AMD EPYC).", "HSE06 band edges of the host in our DFT code (4 atoms): 4 s on 16 vCPUs (AMD EPYC).", "HSE06 relaxation of the host's own cell in our DFT code (4 atoms): 11 s on 8 vCPUs (Intel Xeon).", "HSE06 band edges of the host in our DFT code (4 atoms): 14 s on 8 vCPUs (Intel Xeon).", "DD-RSH-CAM single point, with a search for lower states, in our DFT code (48 atoms): 68 s on 8 vCPUs (AMD EPYC).", "DD-RSH-CAM relaxation, with a search for lower states, in our DFT code, 4 runs (48 atoms): 33 to 279 s each on 8 vCPUs (AMD EPYC, Intel Xeon).", "DD-RSH-CAM band edges of the host in our DFT code (4 atoms): 4 s on 16 vCPUs (AMD EPYC).", "DD-RSH-CAM relaxation of the host's own cell in our DFT code (4 atoms): 11 s on 8 vCPUs (AMD EPYC).", "DD-RSH-CAM band edges of the host in our DFT code (4 atoms): 12 s on 8 vCPUs (Intel Xeon).", "HSE06 single point of a reference in our DFT code, 2 runs (2 atoms): 7 to 16 s each on 8 vCPUs (AMD EPYC).", "r²SCAN single point, with a search for lower states, in our DFT code, 2 runs (48 atoms): 23 to 25 s each on 8 vCPUs (AMD EPYC).", "r²SCAN single point of a reference in our DFT code, 2 runs (2 atoms): 2 to 6 s each on 8 vCPUs (AMD EPYC)."]}